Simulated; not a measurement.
{"formula": "Mg6AgAl", "space_group": "I4/mmm", "property": "relaxed structure and formation energy", "method": {"name": "r²SCAN", "program": "dft", "known_error": "On alloys and other crystals with few anions or none in our tests, it missed measured formation enthalpies by 0.05 eV per atom and volumes by 1.5% on average. Its competing phases and elements may have used any of our builds. Put on one zero, their energies agreed within 0.13 meV per atom in nine of ten, but about one magnetic run in fifty ended in another state."}, "notes": ["The hull is built from a list of measured and predicted phases of these elements, in the same method. Most of those were relaxed by a learned potential and then loosely by DFT, which in a few left the potential's cell as it was.", "In our tests the cohesive energies of 22 transition metals missed by 0.4 eV per atom on average, and a compound carries its elements' errors in proportion.", "The states at the Fermi level are averaged over about 0.1 eV.", "A label such as Mg1 counts that element's sites, in the structure's order.", "The formation energy is relative to hcp Mg, fcc Ag and fcc Al.", "Our list of phases has no other structure of this formula, so none was compared."], "values": {"formation_energy_eV_per_atom": -0.017, "energy_above_hull_meV_per_atom": 57, "cohesive_energy_eV_per_atom": 2.11, "band_gap_eV": 0.0, "states_at_fermi_level_per_eV_per_atom": 0.35, "unenhanced_sommerfeld_coefficient_mJ_per_K2_per_mol_of_atoms": 0.83, "density_g_per_cm3": 2.83, "volume_Å3_per_atom": 20.62, "magnetic_order": "none", "dimensions_of_bonding": 3, "is_polar": false, "nearest_neighbours_Å": {"Mg–Ag": 2.91, "Mg–Al": 2.91, "Mg–Mg": 3.13}, "neighbours": {"Mg1": "12 Mg (4 at 3.13, 4 at 3.19 and 4 at 3.21 Å) [cuboctahedron]", "Mg2": "2 Ag at 2.91 Å, 2 Al at 2.91 Å and 8 Mg (4 at 3.13, 2 at 3.19 and 2 at 3.21 Å) [cuboctahedron]", "Ag": "8 Mg at 2.91 Å and 4 Al at 3.13 Å [cuboctahedron]", "Al": "8 Mg at 2.91 Å and 4 Ag at 3.13 Å [cuboctahedron]"}, "lowest_mixture_of_other_formulas": [{"formula": "Mg26Ag7", "space_group": "Fm-3", "share_of_atoms": 0.589, "formation_energy_eV_per_atom": -0.117, "structure_is_from": "the Materials Project"}, {"formula": "Mg3Al2", "space_group": "P4_132", "share_of_atoms": 0.312, "formation_energy_eV_per_atom": -0.018, "structure_is_from": "OQMD"}, {"formula": "Mg", "share_of_atoms": 0.098}], "energy_above_that_mixture_meV_per_atom": 57}, "structure": {"cell": {"a": 4.428, "c": 16.824}, "sites": [["Mg", "4e", 0, 0, 0.2505], ["Mg", "8g", 0, 0.5, 0.1126], ["Ag", "2a", 0, 0, 0], ["Al", "2b", 0, 0, 0.5]], "relaxed_in": "r²SCAN", "before_relaxation": {"source": "a calculated one from the Alexandria database", "space_group": "I4/mmm", "cell": {"a": 4.558, "c": 16.244}, "sites": [["Mg", "4e", 0, 0, 0.251], ["Mg", "8g", 0, 0.5, 0.1121], ["Ag", "2a", 0, 0, 0], ["Al", "2b", 0, 0, 0.5]]}}, "notes_on_the_results": {"notes": ["DFT reaches this structure both by itself and after a learned potential has taken the relaxation's first steps. No distortion of lower symmetry was looked for, except any that an order of spins or orbitals brings, so the crystal may be unstable against one.", "No moments survive from a start with parallel spins."]}, "run_times": {"relaxation_and_ground_state": ["The learned potential PET-MAD, first guess at the structure, which DFT may not use (8 atoms): 13 s on 4 vCPUs (AMD EPYC).", "r²SCAN single point, 5 runs (8 atoms): from 10 s (64 k-points, spin-polarised) to 16 s (75 k-points, spin-polarised) on 4 vCPUs, summing to 67 s.", "r²SCAN relaxation, 4 runs (8 atoms): from 13 s (100 k-points, 5 steps) to 37 s (243 k-points, 13 steps) on 4 vCPUs, summing to 88 s.", "r²SCAN single point with band energies (8 atoms, 400 k-points, bands at 157 k-points): 9 s on 16 vCPUs (Intel Xeon).", "Together these used 14 vCPU-minutes."]}}